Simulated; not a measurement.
{"material": "amorphous Fe₆₄B₁₉Al₁₇", "nominal_atomic_percent": {"Al": 17.0, "B": 19.0, "Fe": 64.0}, "how_its_cells_were_made": "The learned potential PET-OMat-S 1.0 cooled 4 melts of about 100 atoms (starting temperature 2200 to 2600 K) at 62 to 71 K/ps, with its pressure corrected to DFT's, to 45% of their starting temperature, and then to 300 K in a few ps. VASP, in r²SCAN at one k-point, with collinear spin from a ferromagnetic start, then relaxed each glass's atoms and volume at 0 K. So fast a quench leaves more disorder than a real glass has, and the composition may really crystallise or unmix.", "cell": "Number 3 of 4. One cell's values scatter about the glass's.", "atoms_in_the_cell": {"Al": 17, "B": 19, "Fe": 64}, "structure": {"method": "A learned potential's quench, relaxed in r²SCAN by VASP.", "cubic_cell_side_angstrom": 10.307, "positions_angstrom": {"Al": [[5.97, 4.6, 8.73], [4.49, 2.24, 4.19], [2.34, 1.41, 2.7], [0.94, 1.55, 6.77], [0.49, 5.57, 4.57], [7.42, 9.52, 9.0], [3.16, 0.2, 8.49], [2.59, 2.04, 0.18], [0.66, 3.66, 2.54], [3.65, 9.03, 5.69], [3.08, 4.98, 4.66], [4.2, 7.69, 7.88], [7.98, 9.03, 4.78], [2.99, 7.89, 1.44], [3.55, 5.03, 7.68], [6.88, 5.88, 6.41], [5.61, 4.38, 1.29]], "B": [[7.14, 8.7, 0.74], [4.85, 10.24, 1.46], [3.35, 5.38, 1.09], [8.55, 1.58, 1.0], [7.8, 5.1, 0.85], [1.05, 9.29, 0.34], [3.01, 3.06, 6.49], [0.37, 7.63, 7.45], [8.81, 1.77, 6.96], [1.0, 0.62, 0.98], [4.87, 8.07, 4.14], [0.29, 2.1, 4.33], [9.86, 9.65, 3.63], [5.58, 1.45, 6.4], [7.2, 5.0, 2.6], [5.71, 0.71, 2.8], [2.21, 6.31, 0.08], [8.84, 2.47, 3.9], [5.72, 2.75, 9.95]], "Fe": [[0.13, 8.25, 5.45], [9.34, 0.78, 5.1], [8.93, 1.17, 9.0], [8.66, 6.75, 4.82], [10.09, 1.25, 2.58], [9.81, 4.96, 0.4], [3.43, 1.12, 6.06], [3.28, 3.8, 2.42], [7.81, 3.2, 10.05], [4.48, 6.35, 10.05], [6.47, 7.22, 8.86], [6.47, 6.76, 1.28], [1.73, 5.83, 2.3], [6.63, 2.64, 3.07], [9.29, 9.93, 0.7], [0.03, 2.41, 0.36], [8.46, 8.35, 2.38], [2.08, 6.83, 6.53], [7.3, 2.19, 5.4], [2.55, 7.55, 4.04], [4.37, 6.37, 2.73], [5.29, 10.04, 7.57], [1.27, 9.5, 2.43], [8.04, 4.46, 4.49], [8.57, 3.39, 2.02], [0.88, 5.87, 8.72], [9.65, 5.79, 6.8], [8.4, 7.85, 7.22], [3.98, 3.87, 9.99], [2.02, 2.85, 4.69], [1.38, 4.35, 6.56], [8.48, 7.24, 0.08], [4.55, 6.54, 5.57], [7.9, 0.57, 3.07], [2.06, 3.03, 8.43], [6.08, 8.9, 2.62], [7.4, 0.14, 6.68], [1.7, 4.34, 0.21], [1.45, 0.1, 4.71], [8.3, 5.47, 8.83], [5.03, 0.87, 9.81], [9.72, 3.28, 5.73], [0.92, 0.57, 9.19], [9.06, 5.89, 2.51], [5.04, 8.79, 10.2], [0.47, 7.33, 0.83], [4.64, 2.02, 1.55], [9.69, 9.91, 7.15], [3.83, 9.77, 3.25], [6.72, 1.89, 8.22], [4.42, 2.49, 7.96], [5.47, 4.6, 3.93], [2.1, 8.07, 9.21], [1.68, 9.28, 7.08], [5.49, 3.68, 6.17], [7.87, 3.75, 7.24], [6.57, 6.8, 3.81], [6.85, 0.45, 0.92], [5.69, 0.0, 4.82], [2.98, 10.13, 0.68], [10.04, 8.62, 9.12], [10.02, 3.45, 8.4], [6.11, 8.24, 6.13], [0.25, 7.65, 3.21]]}}, "density": {"method": "The volume that VASP's r²SCAN gave after the learned potential's quench.", "known_error": "Against 31 measured amorphous metals it was 3% high on average, and its root-mean-square error in a change was 9%.", "g_per_cm3": 6.43}}